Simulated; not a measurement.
{"material": "amorphous Sb₁₃Ge₅Te₇₆S₆", "nominal_atomic_percent": {"Ge": 5.0, "S": 6.0, "Sb": 13.0, "Te": 76.0}, "how_its_cells_were_made": "A learned potential (a NEP) cooled 6 melts of about 100 atoms (starting temperature 1200 K) at 0.7 K/ps, under 0.3 GPa, and another, PET-MAD, annealed them. VASP, in r²SCAN+rVV10 without spin, then relaxed each glass's atoms and volume at 0 K. The melts were cooled under a load, which was chosen to bring six trial glasses near their measured densities. So fast a quench leaves more disorder than a real glass has, and the composition may really crystallise or unmix.", "cell": "Number 4 of 6. One cell's values scatter about the glass's.", "atoms_in_the_cell": {"Ge": 5, "S": 6, "Sb": 14, "Te": 78}, "structure": {"method": "A learned potential's quench, last relaxed in r²SCAN+rVV10 by our DFT code.", "cubic_cell_side_angstrom": 15.323, "positions_angstrom": {"Ge": [[2.21, 5.42, 1.47], [13.93, 1.73, 8.7], [3.15, 2.37, 1.54], [6.27, 1.01, 2.35], [12.97, 2.23, 2.71]], "S": [[5.07, 1.64, 0.54], [2.69, 6.34, 9.65], [2.13, 3.69, 15.32], [6.75, 8.12, 2.93], [4.98, 0.88, 4.15], [12.08, 0.21, 2.96]], "Sb": [[5.59, 10.49, 2.66], [2.96, 6.64, 12.07], [10.52, 3.4, 6.43], [8.04, 8.18, 0.88], [6.61, 5.92, 5.12], [13.55, 14.72, 1.01], [13.97, 5.07, 4.84], [0.29, 5.73, 9.7], [3.25, 14.39, 3.99], [4.5, 3.6, 7.97], [9.33, 9.36, 9.26], [0.69, 7.31, 6.25], [9.67, 0.56, 9.23], [9.11, 5.97, 13.08]], "Te": [[7.12, 12.53, 8.18], [3.9, 9.77, 5.26], [4.22, 0.84, 8.37], [12.69, 4.94, 7.39], [13.24, 2.46, 11.23], [14.01, 8.62, 4.55], [1.69, 11.83, 1.64], [7.22, 12.17, 4.27], [6.48, 6.99, 11.09], [6.52, 3.29, 6.06], [15.09, 2.51, 4.21], [3.06, 7.82, 0.67], [13.33, 11.07, 7.54], [0.36, 1.79, 12.48], [1.06, 2.93, 9.16], [7.37, 10.84, 0.24], [4.73, 12.18, 12.08], [1.5, 0.43, 1.95], [5.81, 4.75, 15.1], [14.82, 8.85, 13.65], [7.48, 14.1, 1.67], [8.55, 3.25, 12.58], [1.47, 9.76, 11.79], [10.66, 5.01, 15.3], [12.73, 14.58, 11.32], [7.71, 15.24, 14.37], [14.96, 5.84, 1.46], [13.24, 11.75, 11.38], [5.48, 7.4, 14.58], [11.03, 6.13, 11.04], [7.7, 6.75, 8.33], [14.91, 14.03, 5.09], [1.74, 9.62, 7.55], [14.81, 9.02, 9.37], [11.66, 8.9, 11.39], [4.24, 3.86, 12.64], [9.3, 6.35, 5.79], [8.34, 2.56, 2.74], [6.37, 3.7, 10.81], [13.07, 11.82, 2.64], [9.59, 9.75, 13.15], [7.72, 15.23, 7.15], [4.29, 13.03, 1.56], [3.87, 10.56, 9.85], [7.24, 9.68, 11.52], [7.14, 9.47, 7.45], [3.45, 14.62, 11.54], [2.56, 15.07, 14.17], [15.21, 14.48, 13.34], [14.73, 14.55, 9.34], [2.71, 12.94, 8.26], [1.96, 3.78, 6.61], [4.76, 12.61, 6.26], [9.76, 10.72, 5.46], [3.27, 10.65, 13.93], [13.35, 2.17, 0.13], [9.61, 3.37, 9.19], [15.13, 8.54, 2.05], [8.77, 13.28, 12.04], [10.62, 8.63, 2.53], [7.38, 0.13, 10.91], [2.84, 7.22, 4.48], [1.21, 11.85, 4.39], [9.67, 15.26, 5.19], [9.75, 12.31, 9.48], [11.98, 7.38, 0.39], [11.97, 0.84, 6.77], [0.33, 5.57, 12.53], [1.8, 0.02, 6.78], [10.58, 11.33, 1.57], [11.49, 9.01, 7.13], [11.6, 4.34, 3.4], [11.29, 13.87, 14.82], [10.28, 1.14, 14.77], [7.49, 5.16, 2.46], [13.5, 11.26, 14.13], [3.52, 4.18, 3.39], [12.02, 12.51, 5.27]]}}, "density": {"method": "The volume that VASP's r²SCAN+rVV10 gave after the learned potential's quench.", "known_error": "It was about 4% under the measured density in 32 chalcogenide glasses and films.", "g_per_cm3": 5.64}, "thermal_conductivity": {"method": "Calculated by the harmonic theory of Allen and Feldman, in r²SCAN+rVV10 without spin, by our plane-wave PAW DFT code. That relaxed the cell's atoms again at its volume, to 0.003 eV/Å, and found its force constants by perturbation theory, at 300 eV and Γ. They were interpolated to 4×4×4 wavevectors. The long-ranged forces of the Born charges are left out in this cell, where the filled and empty levels at that k-point, which may be a defect's, lie within 0.5 eV, and the levels there are smeared by 0.05 eV. A mode's diffusivity sums its couplings to the others by the heat flux, and we gave that sum's delta function a Gaussian's standard deviation of 0.26 meV, which is four spacings of the lower half of the modes. The modes have Bose–Einstein statistics, and the structure is frozen at every temperature. Anharmonicity, the long free paths of sound waves, any electrons' heat and a film's interfaces are left out.", "known_error": "It usually reads low, and it failed its check on changes. For about 35 chalcogenide glasses and films at room temperature, it gave a median of about 0.75 of the measured value, and 0.6 to 1.15 for eight in ten. Most bulk selenides read about 0.7, as did Ge₂Sb₂Te₅, the best-measured film, while one laboratory's films and two Te-rich glasses mostly read high. It followed the changes among bulk Ge–Ga–Se glasses, but among like tellurides it did worse than assuming none. Other temperatures are unchecked, and many such glasses soften or crystallise below 600 K.", "at_300_k_w_per_m_k": 0.146, "along_x_y_and_z_at_300_k_w_per_m_k": [0.134, 0.155, 0.15], "by_temperature_w_per_m_k": {"100 K": 0.138, "150 K": 0.143, "200 K": 0.145, "250 K": 0.146, "300 K": 0.146, "400 K": 0.147, "500 K": 0.147, "600 K": 0.147}}, "run_times": ["r²SCAN+rVV10 relaxation, perturbation theory and Allen–Feldman sums in our DFT code (103 atoms): 3,217 s on 16 vCPUs (AMD EPYC)."]}